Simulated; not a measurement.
{"film": "fluorosilicate glass (SiOF) with 7% F", "guest": "Tl", "charge": "+1", "method": "Plane-wave PAW DFT in our DFT code, at Γ, in fixed periodic cells with one added atom of the guest. Many starts were proposed by a learned potential, and r²SCAN found every structure here, with a cutoff of 330 eV, coarse grids and a held total spin. Energies are single points at those structures, with a free spin and the program's search for lower electronic states, in r²SCAN, r²SCAN+rVV10 and PBEsol at 570 eV, and in HSE06 and DD-PBE0 at 510 eV. (The cutoffs are smooth, and the program's warnings quote their upper ends, 10% higher.) Another method may prefer another site, spin or path than r²SCAN's. DD-PBE0 is PBE0 with 1/ε∞ of exact exchange, here 0.48. A full shell with a wide gap was tested for a magnetic state only in r²SCAN. There is no spin–orbit coupling, and no thermal or zero-point term. A cell's highest filled and lowest empty Kohn–Sham levels are given where they lie at the guest, shifted for its images, which can put them outside the gap.", "cells": "The film is modelled by 5 periodic cells, with no surface, which were chosen from 12 for a low energy and a wide gap. Each was built from chosen groups, with no dangling bond, by Wooten, Winer and Weaire's bond switching on our own rough springs, at a chosen 2.1 g/cm³, so its chemistry is assumed, and a deposited film has more defects. The learned potential PET-MAD-S 1.6 then relaxed each, with or without a brief anneal, and kept whichever of 50 or more local disturbances lowered it, and r²SCAN+rVV10 relaxed it to zero stress. This record uses 3 of them.", "check_against_measurements": "This film and charge haven't been checked. In the method's main check, which it missed, singly charged ions' barriers in SiO₂ and As₂Se₃ were about a quarter too low. Six looser comparisons were from 56% too low to 31% too high, and four disputed or doubtful measurements were missed by factors of 2 to 9.", "known_errors": "Cells' barriers scatter by a median 21% of their mean. A missed chain leaves a barrier too high, and a missed site too low. Searched twice as hard from another seed, 11 barriers under 2.8 eV moved by a mean of 7% (37% at worst). Higher ones are usually too high: 11 moved by a mean of 12% (39% at worst), mostly downwards. The RPA, at r²SCAN's structures, differed from 113 full shells' barriers by a mean of 4%, and VASP's r²SCAN from 14 barriers by 1%. In cells four times as large, 9 barriers at charge +1 moved by a mean of 1.4%, and 3 other saddles weren't found again. Real films have rarer and deeper traps, and other defects, than a few small cells do.", "film_alone": {"atoms_in_a_cell": {"Si": 36, "F": 8, "O": 68}, "density_g_per_cm3": 2.2, "r²SCAN_permittivity_at_Γ_as_a_median_of_three_cells": {"static": 3.58, "optical": 2.07}, "gap_at_Γ_eV": {"r²SCAN": 6.57, "r²SCAN+rVV10": 6.45, "PBEsol": 5.86, "HSE06": 7.68, "DD-PBE0": 10.86}}, "definitions": "A cell's barrier is the highest top on the lowest chain of hops found that takes the guest from its lowest site to a site at least 10 Å away, and counts from the lowest site. The search, in r²SCAN, pulled the guest from the low sites in many directions, ran elastic bands between some of them, converged the saddles that mattered, and relaxed to both sides of each. The other methods were run only at the first site and r²SCAN's one or two highest tops, so they can miss their own highest. It's that atom's own barrier, with no field and no other defect. The charge is the whole cell's, and the barrier has no correction for its images. The film's strain energy is that of its atoms as they stand, with the guest taken away, over the untouched film. Its lasting change compares the last site with the first, each emptied and relaxed. Two of the film's atoms count as bonded up to 0.33 Å over their covalent radii's sum, unless both are Si, Ge, B or P and they share two or more N, O or C neighbours. A bond is listed as broken or made only if their distance also changes by over 0.5 Å, and a metal's contacts with metals, Si or Ge aren't listed.", "this_charge's_mean_energy_over_the_stablest_at_mid-gap_eV": {"r²SCAN": 0.0, "HSE06": 0.0}, "mean_barrier_eV": {"r²SCAN": 1.14, "r²SCAN+rVV10": 1.11, "PBEsol": 0.99, "HSE06": 1.24, "DD-PBE0": 1.24}, "methods_spread_percent_of_r²SCAN's": 22, "methods_agree_on_the_cells'_order": true, "rates": {"about": "log₁₀ of the rate a second of such a move, from each method's mean barrier, with an assumed prefactor of 10¹³ a second, no field, and the film and the charge unchanged. An error of 0.2 eV is 1.5 powers of ten at 400 °C.", "100 °C": {"r²SCAN": -2.4, "r²SCAN+rVV10": -2.0, "PBEsol": -0.4, "HSE06": -3.7, "DD-PBE0": -3.7, "r²SCAN's_slowest_and_fastest_cells": [-3.8, -0.4]}, "400 °C": {"r²SCAN": 4.5, "r²SCAN+rVV10": 4.7, "PBEsol": 5.6, "HSE06": 3.7, "DD-PBE0": 3.7, "r²SCAN's_slowest_and_fastest_cells": [3.7, 5.6]}}, "by_cell": {"cell 1": {"search": "148 pulls and 4 bands met 14 sites and 10 converged saddles, in 3,969 force calls, until nothing was left to try.", "barrier_eV": {"r²SCAN": 1.25, "r²SCAN+rVV10": 1.19, "PBEsol": 1.08, "HSE06": 1.41, "DD-PBE0": 1.37}, "r²SCAN": {"lowest_site": {"film's_bonds_changed": "none", "neighbours_Å": "none (the nearest is F at 2.80)", "guest's_Bader_charge_e": 0.92, "cell's_moment_μB": 0, "lowest_empty_level": {"over_the_film's_valence_edge_eV": 4.93, "share_on_the_guest": 0.6}, "film's_strain_energy_eV": 0.21, "atoms_within_3.6_Å_of_the_guest_xyz": "F -0.07 2.72 -0.67; F 0.44 0.33 -2.79; O -0.58 -2.81 -0.32; O -1.99 -1.33 -1.92; O -2.32 0.20 2.04; O -0.97 -1.94 2.66; O 3.16 1.32 -1.09"}, "highest_top": {"distance_from_the_lowest_site_Å": 4.2, "film's_bonds_changed_since_then": "none", "neighbours_Å": "F 2.57, O 2.60", "guest's_Bader_charge_e": 0.89, "cell's_moment_μB": 0, "lowest_empty_level": {"over_the_film's_valence_edge_eV": 5.13, "share_on_the_guest": 0.57}, "film's_strain_energy_eV": 0.97, "atoms_within_3.6_Å_of_the_guest_xyz": "F 0.71 -1.13 -2.20; O 0.92 1.79 1.65; F 1.88 1.32 -1.59; O -2.76 -0.12 0.44; O -1.73 -2.49 0.06; O -1.64 -1.39 2.39; Si -2.58 -1.59 1.10; F 2.56 -0.14 2.03; Si 2.50 1.43 1.83; O -1.75 -0.80 -2.88; Si -0.50 -1.78 -3.02"}, "hops": [{"top_eV": 1.25, "neighbours_at_the_top_Å": "F 2.57, O 2.60", "next_site_eV": 0.19, "neighbours_there_Å": "none (the nearest is O at 2.72)", "guest_moves_Å": 7.3, "film's_largest_move_Å": 0.2}, {"top_eV": 0.45, "neighbours_at_the_top_Å": "none (the nearest is O at 2.75)", "next_site_eV": 0.24, "neighbours_there_Å": "none (the nearest is F at 2.76)", "guest_moves_Å": 4.5, "film's_largest_move_Å": 0.2}], "film's_bonds_changed_at_the_end": "none", "lasting_change_in_the_film_eV": 0.0}}, "cell 2": {"search": "139 pulls and 0 bands met 15 sites and 4 converged saddles, in 2,546 force calls, until nothing was left to try.", "barrier_eV": {"r²SCAN": 1.18, "r²SCAN+rVV10": 1.15, "PBEsol": 1.0, "HSE06": 1.26, "DD-PBE0": 1.32}, "r²SCAN": {"lowest_site": {"film's_bonds_changed": "none", "neighbours_Å": "none (the nearest is F at 2.86)", "guest's_Bader_charge_e": 0.91, "cell's_moment_μB": 0, "lowest_empty_level": {"over_the_film's_valence_edge_eV": 5.16, "share_on_the_guest": 0.57}, "film's_strain_energy_eV": 0.21, "atoms_within_3.6_Å_of_the_guest_xyz": "F 2.21 -1.69 0.66; F 0.27 -1.22 2.58; O -1.17 -2.64 -0.31; O -1.34 2.25 1.34; O -3.22 0.10 0.19; O -0.22 -1.88 -2.62; O 0.47 3.48 -0.12; Si -0.40 -3.15 -1.66"}, "highest_top": {"distance_from_the_lowest_site_Å": 5.1, "film's_bonds_changed_since_then": "none", "neighbours_Å": "O 2.65, O 2.68", "guest's_Bader_charge_e": 0.87, "cell's_moment_μB": 0, "lowest_empty_level": {"over_the_film's_valence_edge_eV": 5.01, "share_on_the_guest": 0.59}, "film's_strain_energy_eV": 0.73, "atoms_within_3.6_Å_of_the_guest_xyz": "O -0.67 -0.23 2.55; O 1.23 -0.86 -2.22; F 2.68 -0.57 -0.19; O -1.97 1.54 1.23; O -1.17 2.65 -0.99; Si -2.18 0.28 2.22; Si 2.68 -0.33 -1.76; O -2.91 -0.92 1.41; Si -2.49 2.31 -0.10; O -0.13 -2.73 2.22"}, "hops": [{"top_eV": 1.18, "neighbours_at_the_top_Å": "O 2.65, O 2.68", "next_site_eV": 0.44, "neighbours_there_Å": "none (the nearest is O at 2.78)", "guest_moves_Å": 8.9, "film's_largest_move_Å": 0.1, "lesser_sites_passed": 2}, {"top_eV": 0.89, "neighbours_at_the_top_Å": "O 2.66", "next_site_eV": 0.19, "neighbours_there_Å": "none (the nearest is O at 2.86)", "guest_moves_Å": 5.2, "film's_largest_move_Å": 0.2}], "film's_bonds_changed_at_the_end": "none", "lasting_change_in_the_film_eV": 0.0}}, "cell 3": {"search": "159 pulls and 3 bands met 14 sites and 8 converged saddles, in 3,734 force calls, until nothing was left to try.", "barrier_eV": {"r²SCAN": 0.99, "r²SCAN+rVV10": 0.98, "PBEsol": 0.87, "HSE06": 1.05, "DD-PBE0": 1.04}, "r²SCAN": {"lowest_site": {"film's_bonds_changed": "none", "neighbours_Å": "none (the nearest is O at 2.77)", "guest's_Bader_charge_e": 0.89, "cell's_moment_μB": 0, "lowest_empty_level": {"over_the_film's_valence_edge_eV": 5.06, "share_on_the_guest": 0.57}, "film's_strain_energy_eV": 0.24, "atoms_within_3.6_Å_of_the_guest_xyz": "O 1.12 -1.45 2.08; O 1.14 -0.16 -2.54; O -2.47 0.86 -1.44; O -0.92 1.75 2.29; O 1.79 -2.61 -0.08; O 0.98 2.98 0.85; O -2.28 -1.78 -1.84; O 3.30 0.46 -1.09; Si -2.51 -0.34 -2.55"}, "highest_top": {"distance_from_the_lowest_site_Å": 9.0, "film's_bonds_changed_since_then": "none", "neighbours_Å": "O 2.62, O 2.64", "guest's_Bader_charge_e": 0.84, "cell's_moment_μB": 0, "highest_filled_level": {"over_the_film's_valence_edge_eV": -0.77, "share_on_the_guest": 0.29}, "lowest_empty_level": {"over_the_film's_valence_edge_eV": 4.98, "share_on_the_guest": 0.58}, "film's_strain_energy_eV": 0.54, "atoms_within_3.6_Å_of_the_guest_xyz": "O -1.36 2.17 -0.53; O 0.95 -1.40 2.02; O 0.57 2.42 1.30; O 0.97 -2.66 -0.23; O 0.00 -1.53 -2.42; O -1.79 0.41 -2.38; F -2.76 -0.36 1.45; Si 0.56 -2.83 1.34; Si -0.33 3.20 0.20; Si -1.55 -1.15 -2.73; Si -1.78 2.00 -2.11; Si 0.77 -2.84 -1.82; O -1.04 -2.98 1.42; Si 1.32 -0.36 3.22; O 2.16 0.90 2.64"}, "hops": [{"top_eV": 0.2, "neighbours_at_the_top_Å": "none (the nearest is F at 2.81)", "next_site_eV": 0.01, "neighbours_there_Å": "none (the nearest is O at 2.88)", "guest_moves_Å": 4.9, "film's_largest_move_Å": 0.2}, {"top_eV": 0.99, "neighbours_at_the_top_Å": "O 2.62, O 2.64", "next_site_eV": 0.73, "neighbours_there_Å": "F 2.60, O 2.63", "guest_moves_Å": 5.9, "film's_largest_move_Å": 0.6, "lesser_sites_passed": 1}], "film's_bonds_changed_at_the_end": "none", "lasting_change_in_the_film_eV": 0.0}}}, "run_times": ["further relaxations at one charge, in r²SCAN at the searches' cutoff, in our DFT code, 3 runs (113 atoms): 1,781 to 2,765 s each on 8 vCPUs (Intel Xeon).", "a stretch of the search for hops, in r²SCAN at the searches' cutoff, in our DFT code, 6 runs (113 atoms): 100 to 8,351 s each on 16 vCPUs (AMD EPYC, AMD EPYC 9755, Intel Xeon).", "single points in r²SCAN, with the search for lower states, in our DFT code, 6 runs (112 to 113 atoms): 88 to 816 s each on 8 vCPUs (AMD EPYC 9755, Intel Xeon).", "single points in r²SCAN, then r²SCAN+rVV10, then PBEsol, with the search for lower states, in our DFT code, 6 runs (113 atoms): 71 to 293 s each on 8 vCPUs (AMD EPYC, AMD EPYC 9755, Intel Xeon).", "single points in HSE06, then DD-PBE0, with the search for lower states, in our DFT code, 6 runs (113 atoms): 15 to 25 s each on one H100.", "relaxations of the film with the guest taken out, in r²SCAN at the searches' cutoff, in our DFT code, 3 runs (112 atoms): 149 to 326 s each on 4 vCPUs (AMD EPYC 9755, Intel Xeon).", "bands that could complete a lower chain, in r²SCAN at the searches' cutoff, in our DFT code (113 atoms): 24 s on one H100."]}